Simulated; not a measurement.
{"material": "amorphous Ta₂O₅", "defect": "O vacancy", "method": "These results are calculated by density functional theory, in the hybrid HSE06 unless a key names another functional. The film is modelled by 6 periodic cells, with no surface, which were chosen from 8 for a low energy and a wide gap. First the learned potential PET-MAD-S 1.6 quenched them from the melt at about 70 K/ps, with springs to keep hot anions from pairing. r²SCAN then aged each by keeping whichever of over 100 local disturbances lowered it, and r²SCAN+rVV10 relaxed it to zero stress. Plain r²SCAN then relaxed its atoms once more. Each site is a random O atom of a cell. The film only relaxes about the defect, and isn't melted or annealed with it. The search can move the defect by a bond or more, and to another place at each charge. Our plane-wave PAW DFT code relaxed each charge at fixed volume and spin, first in r²SCAN (500 eV) from distorted starts and from the neighbouring charges' structures, and then in HSE06 (450 eV) from the best of those, at Γ. Spin–orbit coupling and zero-point motion are left out. Charged cells have Kumagai and Oba's correction, and vertical levels that of Gake et al., both in our own code, with the film's dielectric constants from perturbation theory in r²SCAN, at Γ in one to three of its cells.", "known_error": "In our tests, mostly on vacancies, H and main-group guests in oxides and nitrides, a site's thermodynamic level in HSE06 moved by 0.05 eV in VASP at the same structures (root mean square), by 0.2 in a cell four times as large, and by 0.2 with 60% more starts, which moved a mean of six sites by 0.1. Most hardly moved, and a few by 1 eV or more. Those starts moved HSE06's vertical levels by 0.4 eV, and formation energies in both HSE06 and r²SCAN by 0.2, apart from two sites in Si₃N₄. Where we compared them, HSE06's gaps of such cells lay from about 1.5 eV under measured ones (SiO₂ and AlN) to about 1 over (Nb₂O₅), so whether a level near an edge is in a real film's gap isn't settled.", "check_against_measurements": "In HSE06, eleven vertical levels in amorphous oxides were 0.9 eV from measured absorption, photoemission and detrapping energies (root mean square), which misses our bar of 0.6, though an absorption also has the attraction that these leave out. The error in a change was 1.2 eV, against 2.1 for predicting none. HSE06's thermodynamic levels in two silicate glasses failed against redox potentials in melts: under 80% of pairs were in order, and changes were worse than predicting none. A melt compensates each charge and these cells don't, and the errors follow the defect's charge, by about 1 eV for each unit.", "definitions": "A level is the Fermi level at which two relaxed charges are equal in energy, whatever barrier lies between them. A vertical level keeps the atoms of its first charge, and has no attraction between electron and hole. Each method's edges are its own highest filled and lowest empty levels of the same cell with nothing added. They can be tail states, and they and the film's own traps can lie on the miscoordinated atoms that a fast quench leaves. U is the level at which a charge gains an electron less that at which it loses one. It is given only at sites where every carrier is on or beside the defect, so its mean needn't be the difference of the mean levels. A carrier counts as spread if under about half of it lies in a sphere of 15 atoms' volume. So small a cell can't hold a shallow, hydrogen-like state. A state with no unpaired electron is spin-restricted. Each method has its own state of each charge, which is the lowest that it found, except that one with a spread carrier has to be 0.7 eV lower to count, and one with a carrier trapped elsewhere 0.5 eV. Charges that weren't tried can be lower, as the film itself can trap further carriers. A bond is any contact within 0.45 Å of the covalent radii's sum that no third atom bridges at over 80°. Formation energies have the Fermi level at the method's own valence edge, and exchange atoms with O₂ molecules. They leave out what the glass itself gained, where undoing the defect shows a gain. That as first relaxed is of the vacancy where it was made, with no search.", "charges_tried": ["+2", "+1", "0", "−1", "−2"], "sites": 12, "levels": [{"charges": "+2/+1", "above_valence_edge_in_hse06_ev": {"mean": 4.36, "standard_deviation": 0.17, "sites": 12}, "below_conduction_edge_in_hse06_ev": {"mean": 0.53, "standard_deviation": 0.18, "sites": 12}, "above_valence_edge_by_site_in_hse06_ev": [4.17, 4.02, 4.47, 4.35, 4.45, 4.37, 4.58, 4.18, 4.49, 4.49, 4.5, 4.24], "above_valence_edge_where_all_carriers_are_on_or_beside_the_defect_in_hse06_ev": {"mean": 4.36, "standard_deviation": 0.19, "sites": 9}, "above_valence_edge_in_r2scan_ev": {"mean": 3.56, "standard_deviation": 0.16, "sites": 12}, "notes_on_hse06": ["At 3 of the 12 sites a carrier lies mainly on the film's atoms beyond the defect's first neighbours at charge +1, in a trap that the film has anyway or that the defect made, or the defect has moved."]}, {"charges": "+1/0", "above_valence_edge_in_hse06_ev": {"mean": 4.22, "standard_deviation": 0.34, "sites": 12}, "below_conduction_edge_in_hse06_ev": {"mean": 0.66, "standard_deviation": 0.38, "sites": 12}, "above_valence_edge_by_site_in_hse06_ev": [4.22, 3.64, 4.79, 4.24, 4.25, 4.04, 4.41, 3.83, 4.66, 3.86, 4.37, 4.32], "above_valence_edge_where_all_carriers_are_on_or_beside_the_defect_in_hse06_ev": {"mean": 4.22, "standard_deviation": 0.35, "sites": 8}, "above_valence_edge_in_r2scan_ev": {"mean": 3.43, "standard_deviation": 0.41, "sites": 12}, "notes_on_hse06": ["At 3 of the 12 sites a carrier lies mainly on the film's atoms beyond the defect's first neighbours at charge +1, in a trap that the film has anyway or that the defect made, or the defect has moved.", "At 1 of the 12 sites it lies above the conduction edge, so charge 0 is at best metastable.", "At 1 of the 12 sites a carrier lies mainly on the film's atoms beyond the defect's first neighbours at charge 0, in a trap that the film has anyway or that the defect made, or the defect has moved."]}, {"charges": "0/−1", "above_valence_edge_in_hse06_ev": {"mean": 4.65, "standard_deviation": 0.24, "sites": 12}, "below_conduction_edge_in_hse06_ev": {"mean": 0.23, "standard_deviation": 0.19, "sites": 12}, "above_valence_edge_by_site_in_hse06_ev": [4.56, 4.39, 4.61, 5.16, 4.72, 4.59, 4.62, 4.29, 4.47, 4.85, 4.98, 4.63], "above_valence_edge_where_all_carriers_are_on_or_beside_the_defect_in_hse06_ev": {"mean": 4.74, "standard_deviation": 0.25, "sites": 8}, "above_valence_edge_in_r2scan_ev": {"mean": 3.89, "standard_deviation": 0.24, "sites": 12}, "notes_on_hse06": ["At 3 of the 12 sites a carrier lies mainly on the film's atoms beyond the defect's first neighbours at charge −1, in a trap that the film has anyway or that the defect made, or the defect has moved.", "At 2 of the 12 sites it lies above the conduction edge, so charge −1 is at best metastable.", "At 1 of the 12 sites a carrier lies mainly on the film's atoms beyond the defect's first neighbours at charge 0, in a trap that the film has anyway or that the defect made, or the defect has moved."]}, {"charges": "−1/−2", "above_valence_edge_in_hse06_ev": {"mean": 4.67, "standard_deviation": 0.32, "sites": 12}, "below_conduction_edge_in_hse06_ev": {"mean": 0.21, "standard_deviation": 0.35, "sites": 12}, "above_valence_edge_by_site_in_hse06_ev": [4.75, 4.77, 4.9, 4.41, 4.43, 4.52, 4.64, 5.07, 5.14, 4.94, 4.06, 4.41], "above_valence_edge_where_all_carriers_are_on_or_beside_the_defect_in_hse06_ev": {"mean": 4.59, "standard_deviation": 0.28, "sites": 9}, "above_valence_edge_in_r2scan_ev": {"mean": 3.76, "standard_deviation": 0.31, "sites": 12}, "notes_on_hse06": ["At 3 of the 12 sites it lies above the conduction edge, so charge −2 is at best metastable.", "At 3 of the 12 sites a carrier lies mainly on the film's atoms beyond the defect's first neighbours at charge −1, in a trap that the film has anyway or that the defect made, or the defect has moved."]}, {"charges": "+2/0", "above_valence_edge_in_hse06_ev": {"mean": 4.29, "standard_deviation": 0.23, "sites": 12}, "below_conduction_edge_in_hse06_ev": {"mean": 0.6, "standard_deviation": 0.26, "sites": 12}, "above_valence_edge_by_site_in_hse06_ev": [4.19, 3.83, 4.63, 4.3, 4.35, 4.2, 4.5, 4.01, 4.58, 4.18, 4.43, 4.28], "above_valence_edge_where_all_carriers_are_on_or_beside_the_defect_in_hse06_ev": {"mean": 4.29, "standard_deviation": 0.24, "sites": 11}, "above_valence_edge_in_r2scan_ev": {"mean": 3.5, "standard_deviation": 0.23, "sites": 12}, "notes_on_hse06": ["At 1 of the 12 sites a carrier lies mainly on the film's atoms beyond the defect's first neighbours at charge 0, in a trap that the film has anyway or that the defect made, or the defect has moved."]}, {"charges": "+1/−1", "above_valence_edge_in_hse06_ev": {"mean": 4.44, "standard_deviation": 0.23, "sites": 12}, "below_conduction_edge_in_hse06_ev": {"mean": 0.45, "standard_deviation": 0.23, "sites": 12}, "above_valence_edge_by_site_in_hse06_ev": [4.39, 4.02, 4.7, 4.7, 4.49, 4.31, 4.51, 4.06, 4.57, 4.36, 4.67, 4.47], "above_valence_edge_where_all_carriers_are_on_or_beside_the_defect_in_hse06_ev": {"mean": 4.48, "standard_deviation": 0.22, "sites": 9}, "above_valence_edge_in_r2scan_ev": {"mean": 3.66, "standard_deviation": 0.22, "sites": 12}, "notes_on_hse06": ["At 4 of the 12 sites neither charge is the lowest anywhere in the gap.", "At 3 of the 12 sites a carrier lies mainly on the film's atoms beyond the defect's first neighbours at charge +1 and −1, in a trap that the film has anyway or that the defect made, or the defect has moved."]}, {"charges": "0/−2", "above_valence_edge_in_hse06_ev": {"mean": 4.66, "standard_deviation": 0.12, "sites": 12}, "below_conduction_edge_in_hse06_ev": {"mean": 0.22, "standard_deviation": 0.12, "sites": 12}, "above_valence_edge_by_site_in_hse06_ev": [4.65, 4.58, 4.76, 4.79, 4.58, 4.56, 4.63, 4.68, 4.81, 4.9, 4.52, 4.52], "above_valence_edge_where_all_carriers_are_on_or_beside_the_defect_in_hse06_ev": {"mean": 4.68, "standard_deviation": 0.12, "sites": 11}, "above_valence_edge_in_r2scan_ev": {"mean": 3.82, "standard_deviation": 0.1, "sites": 12}, "notes_on_hse06": ["At 1 of the 12 sites neither charge is the lowest anywhere in the gap.", "At 1 of the 12 sites it lies above the conduction edge, so charge −2 is at best metastable.", "At 1 of the 12 sites a carrier lies mainly on the film's atoms beyond the defect's first neighbours at charge 0, in a trap that the film has anyway or that the defect made, or the defect has moved."]}], "vertical_levels": [{"from_charge": "+2", "to_charge": "+1", "above_valence_edge_in_hse06_ev": {"mean": 4.72, "standard_deviation": 0.03, "sites": 2}, "below_conduction_edge_in_hse06_ev": {"mean": 0.13, "standard_deviation": 0.02, "sites": 2}, "above_valence_edge_by_site_in_hse06_ev": [4.74, 4.7, null, null, null, null, null, null, null, null, null, null], "notes_on_hse06": ["At 10 of the 12 sites there is no value, as a carrier lay away from the defect, the orbital nearest the gap wasn't the defect's, the changed state wasn't found on it, or a calculation failed. The mean leaves such sites out."]}, {"from_charge": "+1", "to_charge": "+2", "above_valence_edge_in_hse06_ev": {"mean": 3.25, "standard_deviation": 0.45, "sites": 9}, "below_conduction_edge_in_hse06_ev": {"mean": 1.65, "standard_deviation": 0.47, "sites": 9}, "above_valence_edge_by_site_in_hse06_ev": [3.23, 2.83, 3.96, 2.88, 3.39, null, 3.65, null, null, 3.72, 2.66, 2.96], "notes_on_hse06": ["At 3 of the 12 sites there is no value, as a carrier lay away from the defect, the orbital nearest the gap wasn't the defect's, the changed state wasn't found on it, or a calculation failed. The mean leaves such sites out."]}, {"from_charge": "+1", "to_charge": "0", "above_valence_edge_in_hse06_ev": {"mean": 4.89, "standard_deviation": 0.18, "sites": 3}, "below_conduction_edge_in_hse06_ev": {"mean": 0.03, "standard_deviation": 0.1, "sites": 3}, "above_valence_edge_by_site_in_hse06_ev": [4.91, 4.7, null, 5.06, null, null, null, null, null, null, null, null], "notes_on_hse06": ["At 2 of the 12 sites it lies within the conduction band.", "At 9 of the 12 sites there is no value, as a carrier lay away from the defect, the orbital nearest the gap wasn't the defect's, the changed state wasn't found on it, or a calculation failed. The mean leaves such sites out."]}, {"from_charge": "0", "to_charge": "+1", "above_valence_edge_in_hse06_ev": {"mean": 2.79, "standard_deviation": 0.52, "sites": 9}, "below_conduction_edge_in_hse06_ev": {"mean": 2.11, "standard_deviation": 0.5, "sites": 9}, "above_valence_edge_by_site_in_hse06_ev": [3.35, 1.99, 1.92, 3.21, 2.99, null, 2.82, null, 3.12, 2.6, 3.08, null], "notes_on_hse06": ["At 3 of the 12 sites there is no value, as a carrier lay away from the defect, the orbital nearest the gap wasn't the defect's, the changed state wasn't found on it, or a calculation failed. The mean leaves such sites out."]}, {"from_charge": "0", "to_charge": "−1", "above_valence_edge_in_hse06_ev": {"mean": 4.95, "sites": 1}, "below_conduction_edge_in_hse06_ev": {"mean": -0.1, "sites": 1}, "above_valence_edge_by_site_in_hse06_ev": [null, 4.95, null, null, null, null, null, null, null, null, null, null], "notes_on_hse06": ["At 11 of the 12 sites there is no value, as a carrier lay away from the defect, the orbital nearest the gap wasn't the defect's, the changed state wasn't found on it, or a calculation failed. The mean leaves such sites out.", "At 1 of the 12 sites it lies within the conduction band."]}, {"from_charge": "−1", "to_charge": "0", "above_valence_edge_in_hse06_ev": {"mean": 3.49, "standard_deviation": 0.34, "sites": 9}, "below_conduction_edge_in_hse06_ev": {"mean": 1.42, "standard_deviation": 0.34, "sites": 9}, "above_valence_edge_by_site_in_hse06_ev": [3.6, 3.73, 3.88, 3.52, 3.21, null, 3.31, null, null, 3.96, 2.92, 3.23], "notes_on_hse06": ["At 3 of the 12 sites there is no value, as a carrier lay away from the defect, the orbital nearest the gap wasn't the defect's, the changed state wasn't found on it, or a calculation failed. The mean leaves such sites out."]}, {"from_charge": "−1", "to_charge": "−2", "above_valence_edge_in_hse06_ev": {"mean": 4.93, "standard_deviation": 0.16, "sites": 2}, "below_conduction_edge_in_hse06_ev": {"mean": -0.05, "standard_deviation": 0.17, "sites": 2}, "above_valence_edge_by_site_in_hse06_ev": [null, null, null, null, null, null, null, null, null, null, 4.81, 5.04], "notes_on_hse06": ["At 10 of the 12 sites there is no value, as a carrier lay away from the defect, the orbital nearest the gap wasn't the defect's, the changed state wasn't found on it, or a calculation failed. The mean leaves such sites out.", "At 1 of the 12 sites it lies within the conduction band."]}, {"from_charge": "−2", "to_charge": "−1", "above_valence_edge_in_hse06_ev": {"mean": 3.73, "standard_deviation": 0.42, "sites": 11}, "below_conduction_edge_in_hse06_ev": {"mean": 1.15, "standard_deviation": 0.42, "sites": 11}, "above_valence_edge_by_site_in_hse06_ev": [3.05, 4.19, 4.46, 3.8, 3.63, null, 3.65, 3.54, 3.53, 4.27, 3.29, 3.64], "notes_on_hse06": ["At 1 of the 12 sites there is no value, as a carrier lay away from the defect, the orbital nearest the gap wasn't the defect's, the changed state wasn't found on it, or a calculation failed. The mean leaves such sites out."]}], "u_by_charge_in_hse06_ev": {"+1": {"mean": -0.15, "standard_deviation": 0.28, "sites": 8}, "0": {"mean": 0.51, "standard_deviation": 0.39, "sites": 8}, "−1": {"mean": -0.12, "standard_deviation": 0.48, "sites": 8}}, "neutral_formation_energy_as_first_relaxed_in_hse06_ev": {"mean": 5.76, "standard_deviation": 0.31, "sites": 12}, "neutral_formation_energy_as_first_relaxed_in_r2scan_ev": {"mean": 5.98, "standard_deviation": 0.3, "sites": 11}, "states_in_hse06": [{"charge": "+2", "sites_where_it_is_the_lowest_of_the_charges_tried_somewhere_in_the_gap": 12, "sites_by_unpaired_electrons": {"0": 12}, "formation_energy_in_hse06_ev": {"mean": -3.55, "standard_deviation": 0.33, "sites": 12}, "formation_energy_in_r2scan_ev": {"mean": -1.73, "standard_deviation": 0.33, "sites": 12}}, {"charge": "+1", "sites_by_where_its_carriers_lie": {"on or beside the defect": 9, "some trapped elsewhere in the film": 3}, "sites_where_it_is_the_lowest_of_the_charges_tried_somewhere_in_the_gap": 4, "sites_by_unpaired_electrons": {"1": 12}, "sites_by_element_with_most_spin": {"Ta": 12}, "formation_energy_in_hse06_ev": {"mean": 0.81, "standard_deviation": 0.28, "sites": 12}, "formation_energy_in_r2scan_ev": {"mean": 1.83, "standard_deviation": 0.35, "sites": 12}}, {"charge": "0", "sites_by_where_its_carriers_lie": {"on or beside the defect": 11, "some trapped elsewhere in the film": 1}, "sites_where_it_is_the_lowest_of_the_charges_tried_somewhere_in_the_gap": 10, "sites_by_unpaired_electrons": {"0": 12}, "formation_energy_in_hse06_ev": {"mean": 5.03, "standard_deviation": 0.44, "sites": 12}, "formation_energy_in_r2scan_ev": {"mean": 5.26, "standard_deviation": 0.43, "sites": 12}}, {"charge": "−1", "sites_by_where_its_carriers_lie": {"on or beside the defect": 9, "some trapped elsewhere in the film": 3}, "sites_where_it_is_the_lowest_of_the_charges_tried_somewhere_in_the_gap": 7, "sites_by_unpaired_electrons": {"1": 12}, "sites_by_element_with_most_spin": {"Ta": 12}, "formation_energy_in_hse06_ev": {"mean": 9.68, "standard_deviation": 0.55, "sites": 12}, "formation_energy_in_r2scan_ev": {"mean": 9.15, "standard_deviation": 0.46, "sites": 12}}, {"charge": "−2", "sites_by_where_its_carriers_lie": {"on or beside the defect": 12}, "sites_where_it_is_the_lowest_of_the_charges_tried_somewhere_in_the_gap": 9, "sites_by_unpaired_electrons": {"0": 12}, "formation_energy_in_hse06_ev": {"mean": 14.35, "standard_deviation": 0.57, "sites": 12}, "formation_energy_in_r2scan_ev": {"mean": 12.9, "standard_deviation": 0.52, "sites": 12}}], "film": {"cells": 6, "atoms_in_a_cell": {"O": 75, "Ta": 30}, "atoms_of_all_its_cells_by_number_of_bonds_in_r2scan": {"O": {"2": 305, "3": 144, "4": 1}, "Ta": {"4": 2, "5": 50, "6": 109, "7": 18, "8": 1}}, "density_in_r2scan_rvv10_g_per_cm3": 7.66, "static_dielectric_constant_in_r2scan": 22.49, "electronic_dielectric_constant_in_r2scan": 4.44, "gap_in_hse06_ev": 4.88, "gap_in_r2scan_ev": 3.78, "cells_found_to_trap_one_hole_stably_with_nothing_added_in_hse06": "6 of 6", "level_of_that_hole_above_valence_edge_in_hse06_ev": {"mean": 1.01, "standard_deviation": 0.08, "sites": 6}, "cells_found_to_trap_one_electron_stably_with_nothing_added_in_hse06": "6 of 6", "level_of_that_electron_above_valence_edge_in_hse06_ev": {"mean": 4.6, "standard_deviation": 0.14, "sites": 6}}, "run_times": ["a batch of r²SCAN relaxations in our DFT code, 355 runs (104 to 105 atoms): 13 to 925 s each on 16 vCPUs (AMD EPYC).", "a batch of HSE06 relaxations in our DFT code, 89 runs (2 to 105 atoms): 22 to 894 s each on 16 vCPUs (AMD EPYC).", "a batch of HSE06 single points in our DFT code, 12 runs (104 atoms): 129 to 388 s each on 16 vCPUs (AMD EPYC)."]}